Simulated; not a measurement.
{"material": "amorphous SiO₂/largely crystalline HfO₂ with an oxide layer of 50% Ge and 50% V, at 3.6×10¹⁴ cations/cm²", "family": "thinner and thicker dipole layers between amorphous silica and largely crystalline hafnia", "design": {"dopant": "V", "codopant": "Ge", "share": 50, "cations": 4}, "added_cations_1e14_per_cm2": {"Ge": 1.81, "V": 1.81}, "method": "Learned potentials made this structure. NEP89 quenched the two films, and PET-MAD relaxed them, and then, with every mass set to 25 u, melted the middle of the stack at 5000 K, held it at 3200 K for 4.5 ps, cooled it to 1400 K in 9 ps and then to 100 K, and relaxed it. r²SCAN at 500 eV (PAW, Γ point, dipole correction) then relaxed it for up to 12 steps, towards 0.12 eV/Å. Atoms tagged 0 stayed where the potentials put them, and those tagged 2 moved as one body. The undoped stacks' and crystalline oxides' values were calculated beforehand in the DFT code, with the same PAW files. A threshold shift is the vacuum step of a blank, which is the same stack with a layer of HfO₂, less this stack's. The blank's layer has as many cations as this one. What HSE06 adds to the blank is taken from a blank with eight. No cell was tested for whether bonds still join the silica to the hafnia.", "check_against_measurements": "At this dose the method failed its check. With La, Al and Y, mean shifts from the blank were 0.165 V off, where predicting no shift gives 0.166, though the three came out in the measured order. From the stack with no layer, which wasn't the check's zero, they were 0.05 V off. The measured values were interpolated or scaled from other doses, and the other elements and quantities are unchecked at this one. No measured shift was compared for Ge. No measured shift was compared for V.", "limits": "There is no silicon channel, gate metal or fixed charge, and the layer was put at the interface by hand. The potentials have no explicit long-range electrostatics. PET-MAD's energies favour large dipoles more than r²SCAN's do, so it probably exaggerates differences between layers. The slab's free faces can set its gap. The melt's height is fixed by an assumed volume for each oxide, which the added thickness mostly repeats.", "note": "This is one small glass. Its step scatters from glass to glass by 0.6 to 1.2 V, depending on the layer, so only the mean of many is a prediction. A state's shares are as the DFT code divides it among the atoms, and another division would give other shares.", "zero_of_the_shifts": "The blank only adds HfO₂ to HfO₂, which should shift nothing, yet its vacuum step lies 0.21 ± 0.05 V from that of the stack with no layer, for an unknown cause. So the zero of these shifts is unsure by about that much, and those from the blank were mostly more negative than the measured ones. This layer's mean shift is negative from the blank and positive from the stack with no layer, so the calculation doesn't show which way it moves a threshold.", "threshold_shift_of_all_cells_V": {"mean": -0.14, "standard_error": 0.072, "cells": 121, "mean_from_the_stack_with_no_layer": 0.063}, "r2SCAN": {"vacuum_step_hafnia_less_silica_eV": -1.237, "slab_gap_eV": 2.238, "highest_filled_state_shares": {"O": 0.95, "Si": 0.0, "Hf": 0.05, "V": 0.0, "Ge": 0.0}, "lowest_empty_state_shares": {"O": 0.24, "Si": 0.0, "Hf": 0.04, "V": 0.72, "Ge": 0.0}, "threshold_shift_V": -0.177, "largest_force_left_eV_per_angstrom": 0.104, "dopants": {"Ge": {"effective_coordination_number": 3.88, "oxygen_bond_angstrom": 1.758, "share_of_its_oxygens_on_Si": 0.38, "share_of_its_oxygens_on_Hf": 0.62}, "V": {"effective_coordination_number": 4.24, "oxygen_bond_angstrom": 1.748, "share_of_its_oxygens_on_Si": 0.22, "share_of_its_oxygens_on_Hf": 0.78}}, "Si_O_Si_bridges": 43, "oxygens_on_one_Si": 10, "O_O_bonds": 0}, "structure_from_the_learned_potentials": {"cell_angstrom": [10.5, 10.5, 28.0], "elements": "O O O O O Si Si Si Si O Si Si O O O O O O O O Si Si O O Si Si O O O O Si O O Si Si O O Si O O Si Si Si Si O Si O O O O O O Si Si O O O Si O O O O O Si O O O O O Si O O Hf O Hf Hf Hf Hf O O O O O O O O O O O Hf O O O O O O O O O O O O O O Hf Hf Hf O O O O O Hf Hf Hf O O O O O Hf Hf Hf Hf Hf Hf O Hf O Hf Hf O O O O O Hf Hf O O Hf O O O O V O O O O O O Ge O V O Ge", "tags": "0110100111100100111001010110001111000011111110111000011100000000001110012211112111212112212221211212122112122121212112121221222211221111212221121111111111111", "positions_angstrom": [[1.5, 6.109, 8.626], [1.754, 2.238, 12.508], [1.402, 10.336, 11.511], [9.453, 1.032, 5.299], [1.673, 7.81, 12.057], [4.208, 8.184, 6.304], [9.647, 2.476, 6.094], [9.748, 5.355, 11.258], [1.846, 8.921, 10.861], [3.89, 0.914, 11.529], [7.728, 4.027, 9.54], [3.072, 6.487, 8.493], [7.533, 4.379, 7.996], [3.372, 9.15, 10.354], [8.498, 3.562, 5.681], [2.8, 2.696, 7.618], [2.119, 1.652, 9.837], [1.226, 6.91, 14.675], [5.512, 8.033, 11.485], [9.347, 2.106, 7.657], [7.524, 4.675, 6.409], [1.202, 8.157, 13.593], [7.769, 8.031, 7.738], [3.953, 7.176, 14.099], [6.704, 9.218, 7.768], [0.321, 7.165, 8.969], [9.179, 4.241, 10.227], [3.265, 4.152, 5.534], [8.193, 6.123, 6.025], [9.105, 8.671, 5.498], [2.29, 1.182, 11.388], [4.873, 2.844, 10.232], [9.01, 0.473, 9.846], [7.84, 1.265, 10.672], [9.963, 10.041, 5.811], [0.976, 9.902, 5.291], [5.645, 8.907, 6.583], [2.952, 1.328, 8.483], [6.366, 0.551, 10.754], [2.684, 4.45, 13.988], [8.094, 5.47, 13.779], [4.705, 8.236, 10.111], [7.455, 2.53, 13.298], [5.477, 3.91, 11.281], [10.024, 6.585, 10.246], [2.338, 2.895, 6.062], [8.348, 1.772, 12.124], [3.946, 6.792, 9.834], [6.615, 4.775, 10.466], [3.351, 7.867, 7.658], [0.69, 3.065, 5.93], [9.98, 10.101, 7.433], [4.397, 5.188, 6.172], [4.948, 1.214, 10.305], [5.768, 8.879, 9.081], [6.148, 3.082, 12.509], [5.934, 4.643, 5.969], [2.359, 10.478, 5.906], [3.961, 5.355, 7.741], [3.424, 9.337, 5.484], [2.252, 0.192, 7.538], [2.692, 1.472, 5.312], [4.458, 0.77, 8.747], [8.807, 7.499, 6.631], [10.143, 7.243, 7.494], [4.354, 6.725, 5.557], [0.966, 8.536, 9.55], [0.431, 4.702, 12.207], [7.472, 2.456, 9.649], [9.003, 0.622, 8.214], [7.481, 0.161, 7.785], [4.444, 4.958, 11.891], [3.926, 5.008, 22.28], [5.076, 3.257, 22.705], [7.851, 8.801, 18.567], [2.945, 5.994, 15.252], [0.401, 6.828, 17.238], [0.092, 10.261, 17.37], [10.326, 3.267, 22.709], [9.891, 1.601, 17.136], [6.822, 5.333, 17.21], [9.282, 10.239, 19.015], [2.634, 3.265, 22.656], [8.066, 10.144, 16.961], [5.397, 5.008, 20.891], [10.097, 8.525, 16.269], [9.034, 3.373, 18.553], [5.396, 8.51, 20.888], [10.323, 10.266, 22.704], [6.534, 0.0, 15.619], [7.881, 10.264, 22.654], [7.923, 8.514, 20.697], [5.397, 1.511, 20.886], [9.744, 5.199, 17.074], [2.631, 10.262, 22.651], [1.749, 5.174, 16.83], [1.328, 3.606, 18.894], [2.675, 1.517, 20.696], [1.764, 0.304, 16.342], [2.674, 8.515, 20.692], [10.141, 8.63, 13.513], [5.073, 10.26, 22.701], [5.071, 6.758, 22.703], [8.879, 6.428, 14.854], [5.146, 6.589, 12.723], [1.262, 10.266, 21.178], [4.969, 1.65, 18.626], [7.924, 5.012, 20.699], [10.322, 6.763, 22.705], [2.631, 8.165, 16.68], [7.88, 6.767, 22.654], [7.518, 8.992, 14.622], [6.515, 3.261, 21.179], [8.057, 1.452, 18.452], [1.265, 3.267, 21.18], [4.064, 10.324, 18.524], [9.243, 7.17, 18.433], [7.926, 1.516, 20.698], [6.648, 10.378, 19.149], [7.883, 3.264, 22.656], [2.97, 4.976, 18.534], [3.924, 8.51, 22.277], [9.174, 8.513, 22.282], [8.265, 5.284, 18.57], [6.511, 6.76, 21.18], [9.177, 5.013, 22.283], [2.63, 6.765, 22.647], [3.929, 1.51, 22.28], [1.515, 6.778, 18.916], [0.195, 3.449, 17.296], [6.512, 10.262, 21.179], [0.146, 8.515, 20.892], [3.938, 3.293, 18.327], [6.574, 2.892, 19.145], [2.181, 9.344, 14.083], [4.564, 10.108, 15.502], [9.178, 1.516, 22.283], [3.084, 8.679, 18.674], [0.147, 1.519, 20.892], [2.675, 5.01, 20.694], [1.26, 6.764, 21.176], [7.068, 1.454, 14.41], [6.164, 8.074, 17.069], [0.146, 5.014, 20.89], [6.553, 5.886, 13.837], [1.276, 3.676, 13.423], [6.281, 1.438, 17.124], [0.494, 3.364, 14.848], [6.804, 6.826, 19.127], [8.644, 5.883, 12.303], [4.329, 5.681, 16.69], [1.345, 9.741, 18.846], [9.019, 8.197, 14.775], [4.211, 6.8, 18.812], [5.644, 6.571, 17.601], [8.236, 3.842, 13.932], [2.893, 9.682, 15.634]]}, "structure_after_r2SCAN": {"cell_angstrom": [10.5, 10.5, 28.0], "elements": "O O O O O Si Si Si Si O Si Si O O O O O O O O Si Si O O Si Si O O O O Si O O Si Si O O Si O O Si Si Si Si O Si O O O O O O Si Si O O O Si O O O O O Si O O O O O Si O O Hf O Hf Hf Hf Hf O O O O O O O O O O O Hf O O O O O O O O O O O O O O Hf Hf Hf O O O O O Hf Hf Hf O O O O O Hf Hf Hf Hf Hf Hf O Hf O Hf Hf O O O O O Hf Hf O O Hf O O O O V O O O O O O Ge O V O Ge", "tags": "0110100111100100111001010110001111000011111110111000011100000000001110012211112111212112212221211212122112122121212112121221222211221111212221121111111111111", "positions_angstrom": [[1.5, 6.109, 8.626], [1.739, 2.184, 12.486], [1.369, 10.317, 11.453], [9.453, 1.032, 5.299], [1.596, 7.771, 11.931], [4.208, 8.184, 6.304], [9.647, 2.476, 6.094], [9.742, 5.335, 11.211], [1.813, 8.918, 10.783], [3.88, 0.884, 11.515], [7.706, 4.015, 9.531], [3.072, 6.487, 8.493], [7.533, 4.379, 7.996], [3.338, 9.152, 10.288], [8.498, 3.562, 5.681], [2.8, 2.696, 7.618], [2.114, 1.65, 9.827], [1.042, 6.875, 14.487], [5.46, 8.091, 11.493], [9.347, 2.106, 7.657], [7.524, 4.675, 6.409], [1.047, 8.134, 13.435], [7.769, 8.031, 7.738], [3.862, 7.132, 14.044], [6.704, 9.218, 7.768], [0.316, 7.16, 8.954], [9.163, 4.228, 10.19], [3.265, 4.152, 5.534], [8.193, 6.123, 6.025], [9.105, 8.671, 5.498], [2.281, 1.144, 11.361], [4.848, 2.837, 10.224], [9.009, 0.475, 9.845], [7.834, 1.268, 10.66], [9.963, 10.041, 5.811], [0.976, 9.902, 5.291], [5.645, 8.907, 6.583], [2.952, 1.328, 8.483], [6.361, 0.56, 10.767], [2.591, 4.416, 13.923], [8.042, 5.456, 13.728], [4.689, 8.256, 10.097], [7.42, 2.542, 13.258], [5.442, 3.923, 11.256], [10.014, 6.581, 10.223], [2.338, 2.895, 6.062], [8.348, 1.822, 12.094], [3.953, 6.796, 9.83], [6.592, 4.771, 10.445], [3.351, 7.867, 7.658], [0.69, 3.065, 5.93], [9.98, 10.101, 7.433], [4.397, 5.188, 6.172], [4.943, 1.212, 10.304], [5.771, 8.885, 9.082], [6.118, 3.106, 12.481], [5.934, 4.643, 5.969], [2.359, 10.478, 5.906], [3.961, 5.355, 7.741], [3.424, 9.337, 5.484], [2.252, 0.192, 7.538], [2.692, 1.472, 5.312], [4.458, 0.77, 8.747], [8.807, 7.499, 6.631], [10.143, 7.243, 7.494], [4.354, 6.725, 5.557], [0.932, 8.556, 9.476], [0.44, 4.655, 12.109], [7.451, 2.443, 9.624], [9.003, 0.622, 8.214], [7.481, 0.161, 7.785], [4.386, 4.958, 11.843], [3.661, 4.931, 22.076], [4.811, 3.18, 22.5], [7.59, 8.726, 18.37], [2.75, 6.016, 15.152], [0.102, 6.729, 17.027], [-0.107, 10.21, 17.213], [10.061, 3.19, 22.504], [9.638, 1.519, 16.941], [6.556, 5.253, 17.007], [9.028, 10.157, 18.814], [2.369, 3.188, 22.451], [7.808, 10.017, 16.769], [5.132, 4.932, 20.686], [9.938, 8.513, 16.08], [8.792, 3.279, 18.376], [5.131, 8.433, 20.684], [10.058, 10.189, 22.499], [6.34, -0.044, 15.419], [7.616, 10.187, 22.45], [7.658, 8.437, 20.492], [5.132, 1.435, 20.681], [9.477, 5.081, 16.906], [2.366, 10.185, 22.447], [1.485, 5.113, 16.64], [1.079, 3.517, 18.696], [2.41, 1.44, 20.492], [1.57, 0.259, 16.196], [2.409, 8.439, 20.487], [9.989, 8.613, 13.316], [4.808, 10.184, 22.497], [4.806, 6.682, 22.499], [8.772, 6.454, 14.808], [5.07, 6.598, 12.669], [0.997, 10.19, 20.974], [4.734, 1.555, 18.423], [7.66, 4.936, 20.495], [10.057, 6.686, 22.5], [2.477, 8.1, 16.48], [7.614, 6.69, 22.45], [7.351, 8.967, 14.391], [6.25, 3.184, 20.974], [7.822, 1.385, 18.269], [1.0, 3.19, 20.976], [3.822, 10.229, 18.296], [8.948, 7.086, 18.185], [7.661, 1.439, 20.493], [6.386, 10.307, 18.944], [7.618, 3.187, 22.451], [2.72, 4.89, 18.346], [3.659, 8.433, 22.073], [8.909, 8.437, 22.078], [7.986, 5.171, 18.359], [6.246, 6.684, 20.975], [8.912, 4.936, 22.079], [2.365, 6.689, 22.443], [3.664, 1.433, 22.075], [1.237, 6.722, 18.695], [-0.04, 3.358, 17.102], [6.248, 10.185, 20.974], [-0.119, 8.439, 20.688], [3.689, 3.204, 18.194], [6.325, 2.819, 18.941], [2.019, 9.314, 13.938], [4.369, 10.114, 15.291], [8.913, 1.439, 22.079], [2.842, 8.593, 18.491], [-0.118, 1.442, 20.688], [2.41, 4.934, 20.49], [0.995, 6.688, 20.971], [7.011, 1.434, 14.32], [5.854, 7.976, 16.843], [-0.12, 4.938, 20.686], [6.501, 5.863, 13.716], [1.216, 3.621, 13.343], [6.075, 1.362, 16.934], [0.378, 3.283, 14.729], [6.54, 6.748, 18.923], [8.662, 5.85, 12.281], [4.055, 5.545, 16.602], [1.123, 9.702, 18.692], [8.869, 8.219, 14.593], [3.968, 6.736, 18.666], [5.382, 6.494, 17.442], [8.187, 3.838, 13.934], [2.716, 9.656, 15.49]]}, "run_times": ["melt and quench of 2 cells with the learned potential PET-MAD, 64 runs (157 atoms): 1,964 to 4,456 s each on 4 vCPUs (AMD EPYC, Intel Xeon).", "r²SCAN relaxation, 128 runs (157 atoms): 90 to 927 s each on 16 vCPUs (AMD EPYC, Intel Xeon).", "HSE06 single point, 4 runs (157 atoms): 409 to 701 s each on 16 vCPUs (AMD EPYC)."]}